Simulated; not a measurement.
{"formula": "CrMoSe4", "space_group": "P-6m2", "property": "orbital make-up of the electronic states", "method": {"name": "r²SCAN+rVV10, with Löwdin's projections of the states", "program": "our DFT code", "known_error": "In our tests on 61 crystals, our DFT code and VASP agreed within 0.05 eV on a centre and 1 point on a share nine times in ten, but another choice of orbitals often changes a share by 10 to 60% of itself, and typically moves a centre by 0.1 eV, or by 0.3 for an early metal's d and 0.7 for a metal's p."}, "notes": ["Our DFT code projects the states on free atoms' orbitals, made orthogonal by Löwdin's method, and our own script averages over energy, so counts and shares are approximate.", "A shell's centre is the mean energy of the middle 80% of its filled states, over all its element's atoms, and its marks are the means around their 10% and 90% points. Its count includes its share of the bonds, so a formally empty shell has one too.", "Energies are from the Fermi level, and states are counted down to −17 eV. A shell may have gaps between its marks, so its centre is a mean and needn't be a level. Weight in a distant band can pull a mark far out, and the centre too.", "Densities of states are of both spins, and are converged to about 5%, except beside narrow peaks and in dips. Those at the Fermi level are averaged over about 0.1 eV, so beside a steep edge they take in its tail.", "The rest of the states lies in shells that aren't named, such as most elements' outer s, or in no orbital, as between the atoms. Most metals' empty p shells aren't projected on, so their neighbours' counts and shares take in part of that weight.", "These states are calculated without spin–orbit coupling, which would split Se 4p.", "The remaining notes are on the crystal's structure and ground state.", "r²SCAN+rVV10 can give a metal moments that are too large, or that the real one lacks, and can choose the wrong order."], "caution": "The crystal's structure or ground state is in some doubt; see the notes after the results.", "values": {"filled_shells": {"Cr 3d": {"electrons_per_atom": 5.0, "centre_eV": -2.39, "lower_mark_eV": -5.7, "upper_mark_eV": -0.8}, "Mo 4d": {"electrons_per_atom": 5.2, "centre_eV": -2.79, "lower_mark_eV": null, "upper_mark_eV": -0.6}, "Se 4p": {"electrons_per_atom": 4.3, "centre_eV": -3.25, "lower_mark_eV": -5.5, "upper_mark_eV": -1.1}}, "states_at_the_fermi_level_per_eV_per_atom": 0.11, "mean_states_per_eV_per_atom_in_ranges_from_the_fermi_level": {"−1.5 to 0 eV": 0.65, "−0.3 to 0 eV": 0.11, "0 to 0.3 eV": 0.26, "0 to 1.5 eV": 0.19}, "shares_at_the_fermi_level_percent": {"Se 4p": 43, "Cr 3d": 42, "Mo 4d": 11, "the rest": 4}, "states_at_the_fermi_level_per_eV_per_atom_of_its_element": {"Cr 3d": 0.26, "Mo 4d": 0.071, "Se 4p": 0.068}}, "structure": {"cell": {"a": 3.309, "c": 13.032}, "sites": [["Cr", "1a", 0, 0, 0], ["Mo", "1b", 0, 0, 0.5], ["Se", "2h", "1/3", "2/3", 0.1202], ["Se", "2i", "2/3", "1/3", 0.373]], "relaxed_in": "r²SCAN+rVV10", "starting_structure": "a calculated one, made by putting other elements into a structure from the Materials Project or the Crystallography Open Database and relaxing it with the learned potential PET-OMat"}, "ground_state": {"method": "r²SCAN+rVV10", "program": "our DFT code", "energy_above_hull_meV_per_atom": 79, "magnetic_order": "antiferromagnetic"}, "notes_on_the_results": {"notes": ["Part of Mo 4d lies far down, among the s bands, which pull its lower mark down to −7.3 eV, so that isn't given as a value.", "Within 1.5 eV of the Fermi level the density of states, per eV and atom and averaged over about 0.1 eV, is highest (1.13) at the lower end of that range. Unaveraged, it is under 0.002, as in a gap or a very light band, from about +0.86 to +1.21 eV.", "The remaining notes are on the crystal's structure and ground state.", "The crystal's relaxation moved far from the starting structure.", "The crystal's relaxation began in space group Amm2 with 6 atoms in the primitive cell, and ended within 0.03 Å of the higher symmetry of space group P-6m2.", "The ground state's bands, in r²SCAN+rVV10, touch or overlap only slightly, and that functional can close a real gap."]}, "run_times": {"this_property": ["Our DFT code, r²SCAN+rVV10 single point with density of states (24 atoms, 108 k-points, 600-point k-mesh for the density of states, spin-polarised): 4.6 min on 16 vCPUs (AMD EPYC)."]}}